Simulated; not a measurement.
{"formula": "RhSe4", "space_group": "P2_1/c", "property": "plasma frequency and Fermi velocity", "method": {"name": "r²SCAN+rVV10", "program": "The DFT code and BoltzTraP2 26.3.1", "known_error": "In our tests on 28 metals, its plasma frequencies missed the measured ones by 13% in the median and were mostly too high, most of all in the magnets Fe and FeSn, at 1.7 and 2.6 times the measured."}, "notes": ["BoltzTraP2 interpolated the bands from 1882 irreducible k-points. The sums over the Fermi surface are at 300 K, without spin–orbit coupling. The plasma frequency is Drude's, unscreened. All electrons are taken to have one mean free path λ, which isn't calculated. Correlations that make electrons heavier are left out."], "structure": {"cell": {"a": 6.663, "b": 4.92, "c": 6.766, "beta": 89.72}, "sites": [["Rh", "2a", 0, 0, 0], ["Se", "4e", 0.1945, 0.1942, 0.2757], ["Se", "4e", 0.2849, 0.6891, 0.9688]], "relaxed_in": "r²SCAN+rVV10", "starting_structure": "a calculated one from the Alexandria database"}, "values": {"plasma_frequency_eV": 2.21, "rms_fermi_velocity_1e5_m_per_s": 2.89, "resistivity_times_mean_free_path_1e-16_ohm_m2": 31.8, "lowest_plasma_frequency_eV": 0.89, "highest_plasma_frequency_eV": 2.98, "resistivity_times_mean_free_path_along_best_axis_1e-16_ohm_m2": 18.9, "resistivity_times_mean_free_path_along_worst_axis_1e-16_ohm_m2": 126}, "ground_state": {"method": "r²SCAN+rVV10", "program": "dft", "energy_above_hull_meV_per_atom": 75, "magnetic_order": "none"}, "notes_on_the_results": {"notes": ["The plasma frequency is 2.98 eV along b, 2.23 at 6° from the normal to the ab plane and 0.89 at 6° from a, with a root mean square of 2.21. On their own k-mesh, these sums have 0.49 states per eV and atom at the Fermi level.", "The resistivity times λ is 18.9 × 10⁻¹⁶ Ω m² along b, 29.8 at 7° from the normal to the ab plane and 126 at 7° from a, with a harmonic mean of 31.8."]}, "run_times": {"this_property": ["r²SCAN+rVV10 single point with band energies, 8 runs (10 atoms, 210 k-points): from 8 s (bands at 102 k-points) to 43 s (bands at 683 k-points) on 16 vCPUs, summing to 2.8 min.", "BoltzTraP2, band interpolation and Boltzmann transport, 4 runs (10 atoms, 4 bands): from 2 s (102 irreducible k-points) to 15 s (1,882 irreducible k-points) on 4 vCPUs (AMD EPYC), summing to 23 s.", "Together these used 46 vCPU-minutes."]}}